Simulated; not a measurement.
{"formula": "ZrTi2Nb", "space_group": "Pmma", "property": "plasma frequency and Fermi velocity", "method": {"name": "r²SCAN", "program": "The DFT code and BoltzTraP2 26.3.1", "known_error": "In our tests on 28 metals, its plasma frequencies missed the measured ones by 13% in the median and were mostly too high, most of all in the magnets Fe and FeSn, at 1.7 and 2.6 times the measured."}, "notes": ["BoltzTraP2 interpolated the bands from 1533 irreducible k-points. The sums over the Fermi surface are at 300 K, without spin–orbit coupling. The plasma frequency is Drude's, unscreened. All electrons are taken to have one mean free path λ, which isn't calculated. Correlations that make electrons heavier are left out."], "values": {"plasma_frequency_eV": 3.36, "rms_fermi_velocity_1e5_m_per_s": 3.0, "resistivity_times_mean_free_path_1e-16_ohm_m2": 14.2, "lowest_plasma_frequency_eV": 2.52, "highest_plasma_frequency_eV": 4.22, "resistivity_times_mean_free_path_along_best_axis_1e-16_ohm_m2": 9.29, "resistivity_times_mean_free_path_along_worst_axis_1e-16_ohm_m2": 22.9}, "structure": {"cell": {"a": 6.709, "b": 3.406, "c": 6.657}, "sites": [["Zr", "2e", 0.25, 0, 0.0029], ["Ti", "4j", 0.0293, 0.5, 0.7143], ["Nb", "2e", 0.25, 0, 0.4533]], "relaxed_in": "r²SCAN", "starting_structure": "a calculated one from the Alexandria database"}, "ground_state": {"method": "r²SCAN", "program": "dft", "energy_above_hull_meV_per_atom": 52, "magnetic_order": "none"}, "notes_on_the_results": {"notes": ["The plasma frequency is 4.22 eV along b, 3.11 along a and 2.52 along c, with a root mean square of 3.36. On their own k-mesh, these sums have 0.91 states per eV and atom at the Fermi level.", "The resistivity times λ is 9.29 × 10⁻¹⁶ Ω m² along b, 16.6 along a and 22.9 along c, with a harmonic mean of 14.2."]}, "run_times": {"this_property": ["r²SCAN single point with band energies (8 atoms, 300 k-points, bands at 90 k-points): 16 s on 4 vCPUs (AMD EPYC).", "r²SCAN single point with band energies, 6 runs (8 atoms, 300 k-points): from 7 s (bands at 224 k-points) to 24 s (bands at 1,533 k-points) on 16 vCPUs (AMD EPYC), summing to 78 s.", "BoltzTraP2, band interpolation and Boltzmann transport, 4 runs (8 atoms): from 3 s (9 bands, 90 irreducible k-points) to 14 s (10 bands, 1,533 irreducible k-points) on 4 vCPUs (AMD EPYC), summing to 25 s.", "Together these used 24 vCPU-minutes."]}}